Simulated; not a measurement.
{"material": "amorphous Sb₄₂Se₅₈", "nominal_atomic_percent": {"Sb": 42.0, "Se": 58.0}, "how_its_cells_were_made": "A learned potential (a NEP) cooled 6 melts of about 100 atoms (starting temperature 1200 K) at 0.7 to 2.1 K/ps, under 0.3 GPa, and another, PET-MAD, annealed them. VASP, in r²SCAN+rVV10 without spin, then relaxed each glass's atoms and volume at 0 K. The melts were cooled under a load, which was chosen to bring six trial glasses near their measured densities. So fast a quench leaves more disorder than a real glass has, and the composition may really crystallise or unmix.", "remarks": ["Some of these results are doubtful; see the notes after them."], "cells": 5, "density": {"method": "The volume that VASP's r²SCAN+rVV10 gave after the learned potential's quench.", "known_error": "It was about 4% under the measured density in 32 chalcogenide glasses and films.", "g_per_cm3": 5.23}, "thermal_conductivity": {"method": "Calculated by the harmonic theory of Allen and Feldman, in r²SCAN+rVV10 without spin, by our plane-wave PAW DFT code. That relaxed each cell's atoms again at its volume, to 0.003 eV/Å, and found its force constants by perturbation theory, at 300 eV and Γ. They were interpolated to 4×4×4 wavevectors, with the long-ranged forces of the Born charges. A mode's diffusivity sums its couplings to the others by the heat flux, and we gave that sum's delta function a Gaussian's standard deviation of 0.32 to 0.34 meV, which is four spacings of the lower half of the modes. The modes have Bose–Einstein statistics, and the structure is frozen at every temperature. Anharmonicity, the long free paths of sound waves, any electrons' heat and a film's interfaces are left out.", "known_error": "It usually reads low, and it failed its check on changes. For about 35 chalcogenide glasses and films at room temperature, it gave a median of about 0.75 of the measured value, and 0.6 to 1.15 for eight in ten. Most bulk selenides read about 0.7, as did Ge₂Sb₂Te₅, the best-measured film, while one laboratory's films and two Te-rich glasses mostly read high. It followed the changes among bulk Ge–Ga–Se glasses, but among like tellurides it did worse than assuming none. Other temperatures are unchecked, and many such glasses soften or crystallise below 600 K.", "numerical_tests": "In tests on about ten chalcogenide cells, another k-point moved the value at 300 K by up to 4%, and the recommended 500 eV by about 1% at most. Leaving out the Born charges' forces lowered it by 2 to 6%. VASP's force constants, with our own sum, gave 7% more in one cell. Twice the atoms moved GeSe₂'s by −1 ± 3%.", "at_300_k_w_per_m_k": 0.18, "its_standard_error_over_the_cells": 0.01, "by_cell_at_300_k_w_per_m_k": {"1": 0.171, "2": 0.183, "3": 0.181, "4": 0.211, "5": 0.153}, "thermal_diffusivity_at_300_k_mm2_per_s": 0.138, "by_temperature_w_per_m_k": {"100 K": 0.16, "150 K": 0.171, "200 K": 0.176, "250 K": 0.178, "300 K": 0.18, "400 K": 0.181, "500 K": 0.182, "600 K": 0.182}}, "minimum_thermal_conductivity": {"method": "Cahill and Pohl's formula, for comparison, with the speeds of sound from Voigt's averages of VASP's r²SCAN+rVV10 elastic constants. For those a learned potential proposed how the ions follow a strain.", "known_error": "It reads high. For about 35 chalcogenides, the value at 300 K was a median 1.3 times the measured one, and 1.1 to 2.1 for eight in ten. Such cells' Young's moduli average about 14% under the measured ones, so the speeds are probably a little low.", "longitudinal_and_transverse_speeds_km_per_s": [2.25, 1.2], "at_300_k_w_per_m_k": 0.26, "at_high_temperature_w_per_m_k": 0.26}, "thermodynamics": {"method": "Our harmonic sums over the same r²SCAN+rVV10 modes of our DFT code, at constant volume.", "known_error": "They weren't checked against measurements. They leave out anharmonicity, expansion, the glass transition and the configurational entropy.", "heat_capacity_j_per_g_k": {"100 K": 0.199, "150 K": 0.227, "200 K": 0.239, "250 K": 0.245, "300 K": 0.249, "400 K": 0.253, "500 K": 0.254, "600 K": 0.255}, "vibrational_entropy_at_300_k_j_per_k_and_mole_of_atoms": 45.4, "zero_point_energy_mev_per_atom": 21.5}, "vibrations": {"method": "Our sums over the same harmonic r²SCAN+rVV10 modes and Allen–Feldman diffusivities of our DFT code, with the cells pooled. A participation ratio is 1 where all atoms share a mode's energy equally.", "known_error": "They weren't checked against measurements. In four cells of various glasses, VASP's wavenumbers agreed within about 5 cm⁻¹ (root mean square). So small a cell describes the lowest band poorly, and overstates a localised mode's participation ratio.", "columns": ["per cent of the modes", "their mean diffusivity in mm²/s", "per cent of the conductivity at 300 K", "their mean participation ratio at Γ", "per cent of the infrared intensity at Γ, by the Born charges of every cell"], "by_wavenumber_per_cm": {"0 to 20": [2.9, 0.495, 10.9, 0.4, 0.8], "20 to 40": [10.2, 0.293, 22.2, 0.51, 3.3], "40 to 60": [13.0, 0.207, 20.1, 0.48, 5.3], "60 to 80": [12.5, 0.146, 13.5, 0.47, 7.7], "80 to 100": [11.3, 0.114, 9.5, 0.39, 10.8], "100 to 120": [8.0, 0.086, 5.0, 0.28, 10.5], "120 to 140": [4.5, 0.065, 2.1, 0.16, 8.7], "140 to 160": [5.1, 0.054, 2.0, 0.13, 12.3], "160 to 180": [7.6, 0.081, 4.3, 0.22, 18.2], "180 to 200": [9.3, 0.079, 5.2, 0.29, 12.1], "200 to 220": [11.2, 0.057, 4.4, 0.26, 8.0], "220 to 240": [4.5, 0.023, 0.7, 0.12, 2.4]}}, "dielectric_response": {"method": "Perturbation theory in r²SCAN+rVV10 by our DFT code, on one shifted k-point, with the ions' part from the harmonic modes at Γ. One soft mode can dominate that part in a cell, so these are medians over every cell.", "known_error": "These weren't checked against measurements, and defect levels in a quenched cell's gap can inflate them. In 99 chalcogenide cells the electronic constant was a median 6% above that of a method in VASP, and the static one 9%. In cells 1, 2, 3 and 5, the program warned that the k-points may be too few for this response.", "electronic_dielectric_constant": 11.4, "static_dielectric_constant": 33.0, "mean_born_charges_e": {"Sb": 3.03, "Se": -2.19}}, "notes_on_the_results": {"remarks": ["3 of the 6 melts showed Bragg peaks at first, and ended amorphous only when cooled again, faster.", "1 of the 6 melts ended with crystallites or stacked layers, and is left out."]}, "run_times": ["r²SCAN+rVV10 relaxation, perturbation theory with a field and Allen–Feldman sums in our DFT code, 5 runs (100 atoms): 1,087 to 1,191 s each on 16 vCPUs (AMD EPYC)."]}